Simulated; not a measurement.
{"formula": "Ru2O5", "space_group": "C2/c", "property": "effective masses", "method": {"name": "HSE06 without spin–orbit coupling or phonons, as the bare bands' conductivity masses, averaged over each edge's carriers at 300 K", "program": "dft", "known_error": "We have no test on magnets, and in our tests on 15 crystals without moments and with gaps over 1 eV, HSE06's electron masses were typically 10% from the measured ones, while holes' are less sure."}, "notes": ["Coordinates of k are in the reciprocal axes of the conventional cell.", "The remaining notes are on the crystal's structure and ground state.", "Without a U, r²SCAN can turn an insulating oxide or halide with moments into a metal.", "r²SCAN can give a metal moments that are too large, or that the real one lacks, and can choose the wrong order."], "caution": "Some of these results are doubtful; see the notes after them.", "structure": {"cell": {"a": 12.233, "b": 4.71, "c": 5.26, "beta": 102.38}, "sites": [["Ru", "8f", 0.1407, 0.2443, 0.2817], ["O", "4e", 0, 0.413, 0.25], ["O", "8f", 0.1019, 0.0674, 0.9633], ["O", "8f", 0.201, 0.4179, 0.6335]], "relaxed_in": "r²SCAN", "starting_structure": "a calculated one from the Alexandria database"}, "values": {"electron_mass_mₑ": 0.58, "electron_mass_in_the_lightest_direction_mₑ": 0.37, "electron_mass_in_the_heaviest_direction_mₑ": 1.5, "electron_density_of_states_mass_mₑ": 1.4, "effective_density_of_conduction_states_at_300_K_per_cm3": 4.4e+19, "hole_mass_mₑ": 2.5, "hole_mass_in_the_lightest_direction_mₑ": 1.7, "hole_mass_in_the_heaviest_direction_mₑ": 5.1, "hole_density_of_states_mass_mₑ": 5.4, "effective_density_of_valence_states_at_300_K_per_cm3": 3.2e+20}, "ground_state": {"method": "r²SCAN", "program": "dft", "energy_above_hull_meV_per_atom": 0, "magnetic_order": "antiferromagnetic"}, "notes_on_the_results": {"notes": ["Electrons at 300 K, from the DFT code's levels in HSE06, without spin–orbit coupling, which isn't set up here for magnets. The sums are on a k-mesh of 19,584 points, which is filled where there are carriers. HSE06's levels were found at 2,475 distinct points, and give a gap of 1.09 eV. The electrons lie in one valley that takes in k = (0.06, 0.11, 0.17) and the points equivalent to it. The valley that holds the edge is spread out in k, with states within 26 meV of the edge up to 0.27 Å⁻¹ from it.", "Over all their valleys, the conductivity mass is 0.37 mₑ at 29° from a, 0.55 along b and 1.49 at 29° from the normal to the ab plane, with a harmonic mean of 0.58. The density-of-states mass is 1.44 mₑ, and so the complexity factor is 3.9, which is that mass over the conductivity mass's harmonic mean in all three directions, both unrounded, to the power 3/2. Among the calculated states within 0.1 eV of the edge, the next band of its spin lies at least 0.12 eV higher at the same wavevector.", "The two spins' bands are images of each other, and valleys are counted in one spin. In these bands the largest site moment is 1.26 μB, against r²SCAN's 0.96 μB. The masses are averaged over any magnetic domains, with the moments held in their order, which a real crystal may have lost at 300 K.", "These values aren't quite converged: between two k-meshes the masses differ by up to 11%, and the complexity factors by up to 0%.", "Holes at 300 K, from the DFT code's levels in HSE06, without spin–orbit coupling, which isn't set up here for magnets. The sums are on a k-mesh of 1,920 points, which is filled where there are carriers. HSE06's levels were found at 1,407 distinct points, and give a gap of 1.10 eV. The holes lie in one valley that takes in k = (0.33, 0.21, 0.32) and the points equivalent to it. The valley that holds the edge is spread out in k, with states within 26 meV of the edge up to 0.39 Å⁻¹ from it.", "Over all their valleys, the conductivity mass is 1.70 mₑ at 24° from a, 2.52 at 24° from the normal to the ab plane and 5.09 along b, with a harmonic mean of 2.54. The density-of-states mass is 5.41 mₑ, and so the complexity factor is 3.1, which is that mass over the conductivity mass's harmonic mean in all three directions, both unrounded, to the power 3/2. Among the calculated states within 0.1 eV of the edge, the next band of its spin lies at least 0.11 eV lower at the same wavevector.", "HSE06 can hold up moments and open a false gap in a compound of a 4d or 5d metal that is really a metal, as many ruthenates and molybdates are.", "The remaining notes are on the crystal's structure and ground state.", "The ground state leaves out spin–orbit coupling, which is strong on Ru, and can change or remove the moments, and with them the order and any gap."]}, "run_times": {"this_property": ["HSE06 single point with band energies, 403 runs (14 atoms, 100 k-points, spin-polarised): from 51 s to 2.6 min (both of those: bands at 10 k-points) on 16 vCPUs, summing to 7.8 h."]}}